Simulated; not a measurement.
{"formula": "Y2WO6", "space_group": "P2_12_12_1", "property": "dielectric response", "method": {"name": "r²SCAN perturbation theory, at 0 K", "program": "dft", "known_error": "In our tests against measurements, in r²SCAN, electronic permittivities under 5, in transition metals' compounds, were typically 10% off (4 crystals), and static ones under 20 were 4% off (85, mostly measured at room temperature)."}, "notes": ["The indices and the reflectance, at normal incidence, hold well below the gap and above the vibrations, and the polarisability is by Clausius and Mossotti's relation. A single permittivity is a mean over directions, and the single index and the reflectance follow from the mean electronic permittivity. The principal indices are listed lowest first, and the birefringence is their spread.", "Tensors have x along a and y in the plane of a and b, and a Born tensor is that of the atom at its site's listed position, with a row for each direction of the field. An element's sites are numbered in the structure's order.", "The listed frequencies are harmonic, at Γ and transverse, with each degenerate set given once. Stability away from Γ wasn't calculated.", "The static permittivity is for a cell that keeps its shape, so it leaves out any part from a piezoelectric strain.", "The values leave out spin–orbit coupling.", "The remaining notes are on the crystal's structure and ground state.", "A real form can lie above another if it is made at high pressure or temperature. DFT can also misrank two forms, as r²SCAN puts rutile above anatase, and hcp Co above bcc.", "In a wide-gap oxide of Ti, V, Nb, Ta, Mo or W, the gap in r²SCAN is typically 0 to 15% below the measured edge of absorption, by our tests."], "values": {"static_permittivity": 18.1, "electronic_permittivity": 4.3, "ionic_permittivity": 13.8, "refractive_index": 2.07, "principal_refractive_indices": [2.063, 2.064, 2.097], "birefringence": 0.034, "reflectance_below_the_gap": 0.122, "electronic_polarisability_Å3_per_formula_unit": 14.6, "static_permittivity_tensor": [[19.6, 0, 0], [0, 17.8, 0], [0, 0, 16.9]], "electronic_permittivity_tensor": [[4.4, 0, 0], [0, 4.25, 0], [0, 0, 4.26]], "born_charges_e": [{"site": "Y1", "mean": 3.86, "tensor": [[3.76, 0.18, 0.03], [0.06, 3.76, -0.04], [0.31, -0.12, 4.06]]}, {"site": "Y2", "mean": 4.23, "tensor": [[4.45, -0.06, -0.17], [0.2, 4.4, 0.11], [-0.31, 0.26, 3.84]]}, {"site": "W", "mean": 6.84, "tensor": [[7.14, -0.12, -0.28], [0.02, 6.53, -0.35], [-0.08, -0.11, 6.84]]}, {"site": "O1", "mean": -2.6, "tensor": [[-2.38, 0.29, 0.96], [0.29, -3.32, -1.05], [0.81, -0.82, -2.09]]}, {"site": "O2", "mean": -2.43, "tensor": [[-2.36, 0.73, -1.18], [0.82, -1.64, 0.35], [-1.27, 0.29, -3.3]]}, {"site": "O3", "mean": -2.46, "tensor": [[-3.05, 1.21, -0.39], [1.21, -2.26, 0.39], [-0.3, 0.46, -2.07]]}, {"site": "O4", "mean": -2.36, "tensor": [[-1.85, -0.85, 0], [-0.99, -2.53, 0.73], [0.05, 0.65, -2.68]]}, {"site": "O5", "mean": -2.57, "tensor": [[-3.12, -1.01, 0.59], [-1.02, -2.53, 0.44], [0.47, 0.51, -2.06]]}, {"site": "O6", "mean": -2.51, "tensor": [[-2.59, -0.23, 0.55], [0, -2.4, 0.55], [0.44, 0.49, -2.54]]}], "infrared_active_frequencies_cm-1": [75, 86, 87, 112, 112, 113, 128, 130, 134, 143, 154, 157, 166, 166, 176, 181, 181, 187, 191, 195, 206, 208, 215, 216, 226, 227, 235, 250, 258, 260, 262, 267, 271, 286, 286, 299, 305, 306, 311, 323, 324, 326, 351, 355, 363, 385, 386, 404, 430, 432, 433, 448, 474, 475, 499, 508, 511, 534, 536, 541, 560, 565, 566, 593, 599, 606, 626, 630, 630, 639, 648, 687, 706, 722, 752, 829, 837, 843], "permittivity_that_each_adds": [0.0, 0.01, 0.03, 0.28, 0.01, 0.6, 0.14, 0.04, 0.15, 0.12, 0.0, 0.61, 0.64, 0.04, 0.14, 0.0, 0.15, 0.0, 0.45, 0.22, 0.45, 0.5, 0.81, 0.0, 0.35, 0.04, 0.01, 0.05, 0.0, 0.03, 0.2, 0.01, 0.18, 0.12, 1.01, 0.01, 0.0, 0.24, 0.27, 0.02, 0.69, 0.01, 0.39, 1.16, 0.78, 0.22, 0.09, 0.04, 0.06, 0.81, 0.3, 0.1, 0.26, 0.0, 0.05, 0.03, 0.01, 0.0, 0.0, 0.0, 0.15, 0.12, 0.08, 0.04, 0.04, 0.0, 0.02, 0.19, 0.02, 0.02, 0.09, 0.0, 0.06, 0.0, 0.0, 0.02, 0.0, 0.01], "other_optical_frequencies_cm-1": [72, 86, 99, 125, 135, 155, 172, 180, 208, 224, 246, 255, 285, 303, 336, 361, 381, 387, 460, 494, 527, 549, 595, 602, 634, 688, 832], "highest_polar_longitudinal_frequency_cm-1": 848}, "structure": {"cell": {"a": 5.22, "b": 9.049, "c": 9.905}, "sites": [["Y", "4a", 0.0196, 0.103, 0.4656], ["Y", "4a", 0.0369, 0.2195, 0.8719], ["W", "4a", 0.0392, 0.495, 0.3471], ["O", "4a", 0.0827, 0.8439, 0.0307], ["O", "4a", 0.1749, 0.9528, 0.2965], ["O", "4a", 0.1831, 0.6374, 0.8194], ["O", "4a", 0.1932, 0.6392, 0.2365], ["O", "4a", 0.2307, 0.1129, 0.0679], ["O", "4a", 0.2525, 0.4102, 0.9936]], "relaxed_in": "r²SCAN", "starting_structure": "a measured one from the Crystallography Open Database"}, "ground_state": {"method": "r²SCAN", "program": "dft", "energy_above_hull_meV_per_atom": 16, "magnetic_order": "none"}, "notes_on_the_results": {"notes": ["Of the 13.8 that the ions add to the mean permittivity, 1.16 comes from the vibration at 355 cm⁻¹ (kinetic energy 78% O and 18% W). The lowest vibration that adds 0.1 or more is at 112 cm⁻¹ (55% W and 38% Y), and adds 0.28. The polar vibrations' mean frequency, weighted by what each adds and taken over inverse squares, is 220 cm⁻¹.", "The lowest optical vibration's kinetic energy is 50% W, 31% Y and 18% O, and the highest one's 97% O.", "The remaining notes are on the crystal's structure and ground state.", "The crystal lies 16 meV per atom above another structure of this formula, one from the Materials Project in space group P2/c."]}, "run_times": {"this_property": ["r²SCAN DFPT Γ-point phonons, permittivity and Born charges with their ground state (36 atoms, 24 k-points, further k-points of its own for the field's response): 2.8 min on 16 vCPUs (AMD EPYC)."]}}